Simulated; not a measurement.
{"property": "how strain changes a point defect's energies", "host": "bcc Ta", "formula": "Ta", "defect": "vanadium on a site of Ta", "symbol": "V_Ta", "method": "Plane-wave PAW DFT, in a supercell of 128 sites with 6×6×6 k-points, Methfessel–Paxton smearing of 0.2 eV and the defect's own symmetry, at 0 K and without vibrations, dispersion or spin–orbit coupling. It started on that site and was rattled and relaxed, and no other site was searched. PBEsol relaxed the atoms to 0.005 eV/Å without strain, and to 0.01 at each strain of the series. r²SCAN and RPBE each moved the atoms again, without strain. Each method has its own lattice and elastic constants, and its cutoff's middle is 390 eV in PBEsol, 450 eV in r²SCAN and 390 eV in RPBE. Each relaxed cell was searched for lower electronic states of that symmetry. A strained one starts from the unstrained structure and magnetic order, so another form may come lower under strain. Dipoles come from the stress less the perfect supercell's, averaged over the defect's own symmetry.", "known_error": "On about 4×4×4 k-points the main method (PBEsol, or RPBE in Fe, Co and Ni) missed 63 measured volumes of solutes and vacancies in elemental metals by just over 25% of their mean size on average, with every clear sign right, which narrowly fails a mark that was set beforehand. It was worst in iron and for both vacancies that were checked, whose contractions came out about twice the measured ones. No compound was checked. The series' departures from straight lines depend on the k-mesh, and are unsure.", "definitions": "Strain and stress are positive in tension. The conventional cell's a lies along x and its b in the plane of x and y, and tensors are listed as xx, yy, zz, yz, xz and xy. The elastic dipole is minus the formation energy's slope in the strain, with the atoms' chemical potentials fixed. The relaxation volume is that energy's slope in the pressure, where 1 Å³ is 6.24 meV/GPa. It's the crystal's change of volume at a fixed number of sites. An atom's listed neighbours are only its nearest, and may leave out bonds that are over about a tenth longer. Under biaxial strain the crystal is a film on the named plane with a free face, and under uniaxial stress a bar along the named direction with free sides, both by linear elasticity.", "notes": [], "host_crystal": {"space_group": "Im-3m", "a_b_c_Å": {"PBEsol": [3.281, 3.281, 3.281], "r²SCAN": [3.304, 3.304, 3.304], "RPBE": [3.339, 3.339, 3.339]}, "volume_per_atom_Å3": {"PBEsol": 17.65, "r²SCAN": 18.04, "RPBE": 18.61}, "bulk_modulus_GPa": {"PBEsol": 206, "r²SCAN": 201, "RPBE": 186}, "elastic_constants_in_PBEsol_GPa": {"C11": 286, "C12": 166, "C44": 77}}, "structure_in_PBEsol": {"point_group_within_0.04_Å": "m-3m", "in_words": "One V has 8 Ta at 2.79 Å, and lies on a site of Ta, which in the perfect crystal has 8 neighbours at a mean 2.84 Å.", "nearest_atoms_Å": ["V 0.00 0.00 0.00", "Ta 1.61 1.61 -1.61", "Ta -1.61 -1.61 1.61", "Ta -1.61 -1.61 -1.61", "Ta -1.61 1.61 -1.61", "Ta 1.61 1.61 1.61", "Ta 1.61 -1.61 -1.61", "Ta 1.61 -1.61 1.61", "Ta -1.61 1.61 1.61"]}, "change_in_the_cell's_moment_μB": {"PBEsol": 0.0, "r²SCAN": 1.5, "RPBE": 0.0}, "guest's_moment_μB": {"PBEsol": 0.0, "r²SCAN": 1.5, "RPBE": 0.0}, "Bader_charges_and_volumes_in_PBEsol": "V +0.32 e and 12.9 Å³", "elastic_dipole_eV": {"PBEsol": [-5.4, -5.4, -5.4, 0.0, 0.0, 0.0], "r²SCAN": [-4.1, -4.1, -4.1, 0.0, 0.0, 0.0], "RPBE": [-5.0, -5.0, -5.0, 0.0, 0.0, 0.0]}, "relaxation_volume_Å3": {"PBEsol": -4.2, "r²SCAN": -3.3, "RPBE": -4.3}, "slopes_of_the_formation_energy": {"meV_per_%_of_biaxial_strain": {"(1 1 0)": {"PBEsol": 52, "r²SCAN": 40, "RPBE": 49}}, "meV_per_%_of_strain_under_uniaxial_stress": {"[1 0 0]": {"PBEsol": 14, "r²SCAN": 10, "RPBE": 12}}}, "agreement_of_the_methods": "Each of the defect's volumes and slopes has 3 methods. Of the 3 that aren't close to zero, they agree on every sign, and their range is a median 23% of the largest size.", "series_in_PBEsol": {"hydrostatic_pressure": {"volume_change_%": [-1.5, 0.0, 1.5], "pressure_GPa": [3.18, 0.0, -3.0], "defect": {"change_in_formation_energy_meV": [-83, 0, 79], "mean_distance_from_V_to_its_8_nearest_Ta_Å": [2.774, 2.788, 2.802]}}, "biaxial_strain_on_(1 1 0)": {"strain_%": [-2.0, -1.0, 0.0, 1.0, 2.0], "stress_GPa": [-6.45, -3.11, 0.0, 2.81, 5.25], "volume_change_per_unit_strain": 0.96, "defect": {"change_in_formation_energy_meV": [-125, -57, 0, 47, 84], "mean_distance_from_V_to_its_8_nearest_Ta_Å": [2.77, 2.779, 2.788, 2.797, 2.806]}}, "uniaxial_stress_along_[1 0 0]": {"strain_%": [-1.0, 0.0, 1.0], "stress_GPa": [-1.66, 0.0, 1.61], "volume_change_per_unit_strain": 0.26, "defect": {"change_in_formation_energy_meV": [-16, 0, 13], "mean_distance_from_V_to_its_8_nearest_Ta_Å": [2.785, 2.788, 2.79]}}}, "run_times": ["PBEsol relaxation, in the DFT code (128 atoms): 330 s on 32 vCPUs (Intel Xeon).", "PBEsol relaxation and search for lower states of the perfect supercell, in the DFT code (128 atoms): 123 s on 32 vCPUs (AMD EPYC).", "PBEsol relaxation and search for lower states, in the DFT code (128 atoms): 479 s on 32 vCPUs (Intel Xeon).", "PBEsol relaxations and searches for lower states under strain of the perfect supercell, in the DFT code, 3 runs (128 atoms): 315 to 1,614 s each on 32 vCPUs (AMD EPYC).", "PBEsol relaxations and searches for lower states under strain, in the DFT code, 3 runs (128 atoms): 1,338 to 3,218 s each on 32 vCPUs (AMD EPYC, AMD EPYC 9755).", "r²SCAN relaxation and search for lower states of the perfect supercell, in the DFT code (128 atoms): 304 s on 32 vCPUs (AMD EPYC).", "r²SCAN relaxation and search for lower states, in the DFT code (128 atoms): 946 s on 32 vCPUs (Intel Xeon).", "RPBE relaxation and search for lower states of the perfect supercell, in the DFT code (128 atoms): 116 s on 32 vCPUs (AMD EPYC).", "RPBE relaxation and search for lower states, in the DFT code (128 atoms): 680 s on 32 vCPUs (Intel Xeon)."]}